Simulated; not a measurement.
{"formula": "ThPoO", "space_group": "P4/nmm", "property": "one free layer's structure and bands, and the energy to peel it off the crystal", "method": {"name": "r²SCAN+rVV10, with HSE06 for the gap that is marked so", "program": "dft", "known_error": "In our tests its exfoliation energies lay within the wide scatter of measurements for three crystals and 35% under the one measurement for a fourth, the gaps of 11 monolayers were on average a fifth narrower than tunnelling spectra give on a substrate (which itself narrows them), and the ionisation energies of three dichalcogenides were within 0.15 eV of the usual values on a substrate, so that with the narrow gaps their affinities came out 0.4 to 0.6 eV too large, while wide-gap BN's ionisation energy was 1.5 eV too small. Those tests were all without HSE06."}, "notes": ["The layer's other figures leave out spin–orbit coupling.", "The layer was relaxed with about 14 Å of vacuum between its images, keeping its symmetry, and wasn't tested for distortions or unstable vibrations. Its cell is converged to about 0.3% by its stress, with any steps made between relaxations in fixed cells.", "The space group and the ground state are the bulk crystal's, as are the sizes of the errors in the later notes, though their warnings about the method hold for the layer too.", "The remaining notes are on the crystal's structure and ground state.", "Nearly all the compounds of Po from which the hull is built are copies of like elements' compounds, so a missing competing phase is likelier than usual.", "The ground state's two gaps alone don't show whether spin–orbit coupling has inverted the bands.", "Without spin–orbit coupling, the gap in r²SCAN+rVV10 of a compound of Pb, Bi or Po can be far wider than the real one, as it is in PbTe and Bi₂Te₃.", "With spin–orbit coupling a gap in r²SCAN+rVV10 is usually too narrow, unless the bands are inverted, so it needn't be nearer the real one than the gap without."], "caution": "Some of these results are doubtful; see the notes after them.", "structure": {"free_layer": {"layer_group_in_its_standard_setting": "p4/nmm", "cell": {"a": 4.053, "b": 4.053, "gamma": 90.0}, "columns": ["element", "x", "y", "height_Å"], "atoms": [["Th", 0.5, 0.5, -1.297], ["Th", 0.0, 0.0, 1.297], ["Po", 0.0, 0.0, -3.057], ["Po", 0.5, 0.5, 3.057], ["O", 0.0, 0.5, 0.0], ["O", 0.5, 0.0, 0.0]], "relaxed_in": "r²SCAN+rVV10"}, "bulk_crystal": {"origin_choice": 2, "cell": {"a": 4.067, "c": 9.033}, "sites": [["Th", "2c", 0.25, 0.25, 0.143], ["Po", "2c", 0.25, 0.25, 0.6647], ["O", "2a", 0.75, 0.25, 0]], "relaxed_in": "r²SCAN+rVV10", "starting_structure": "a guess, made by putting other elements into another crystal's structure, with its cell estimated from like compounds, by learned potentials and a fit to DFT's volumes"}}, "values": {"exfoliation_energy_meV_per_Å2": 23.2, "exfoliation_energy_meV_per_atom": 64, "layer_band_gap_eV": 1.06, "layer_gap_is_direct": true, "layer_valence_top_at": "Γ", "layer_conduction_bottom_at": "Γ", "layer_band_gap_hse06_eV": 1.39, "layer_band_gap_with_spin_orbit_eV": 0.4, "layer_ionisation_energy_eV": 5.35, "layer_electron_affinity_eV": 4.29, "layer_magnetic_order": "none", "layer_thickness_between_outermost_nuclei_Å": 6.11, "layer_strain_when_freed_percent": -0.3, "layer_spacing_in_the_crystal_Å": 9.03, "shortest_contact_between_layers_Å": 4.14}, "ground_state": {"method": "r²SCAN+rVV10", "program": "dft", "energy_above_hull_meV_per_atom": 0, "magnetic_order": "none"}, "notes_on_the_results": {"notes": ["Where the edges lie is less sure than the gap, since other valleys may come close.", "In HSE06, by the DFT code, at the same positions and without spin–orbit coupling, the layer's gap is 1.39 eV, direct or nearly so. The crystal's gap in HSE06 is 1.13 eV.", "In the DFT code's r²SCAN+rVV10, the layer's gap is 0.40 eV with spin–orbit coupling and 1.06 eV without. The gaps alone don't show whether it has inverted the bands.", "The shortest contact between the crystal's layers is Po–Po, which may be partly a chemical bond, unlike those in the van der Waals crystals of our tests."]}, "run_times": {"this_property": ["r²SCAN+rVV10 single point, 5 runs (6 atoms): from 20 s (25 k-points, cell with vacuum) to 33 s (256 k-points) on 4 vCPUs (Intel Xeon), summing to 2.2 min.", "r²SCAN+rVV10 relaxation in a fixed cell, 3 runs (6 atoms, 64 k-points, cell with vacuum): from 55 s (3 steps) to 81 s (4 steps) on 4 vCPUs (Intel Xeon), summing to 3.5 min.", "r²SCAN+rVV10 single point with band energies, 4 runs (6 atoms, cell with vacuum): from 15 s (36 k-points, bands at 6 k-points) to 40 s (32 k-points, bands at 48 k-points) on 4 vCPUs (Intel Xeon), summing to 1.9 min.", "HSE06 single point (6 atoms, 50 k-points): 41 s on 16 vCPUs (Intel Xeon).", "HSE06 single point with band energies (6 atoms, 147 k-points, bands at 4 k-points): 33 s on 16 vCPUs (Intel Xeon).", "r²SCAN+rVV10+SOC single point with band energies, 2 runs (6 atoms, 25 k-points, cell with vacuum): 33 s (bands at 10 k-points) and 3.8 min (with a search for the band edges over many further k-points) on 16 vCPUs (Intel Xeon).", "Together these used 2.0 vCPU-hours."]}}